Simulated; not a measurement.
{"property": "core-level binding energies and their shifts (XPS)", "surface": "β-Si₃N₄(0001) with 6.0 NH₂ and 6.0 NH per nm²", "species": "CH2 (methylene), adsorbed whole. Its C is bonded to 1 N of the surface.", "structure_from": "r²SCAN+rVV10 in our DFT code relaxed it, after a search with a learned potential. It's the lowest structure found in which the adsorbate stays whole, but the search also met a lower product of a reaction. In that functional it lies at -1.59 eV from the clean slab and the free adsorbate.", "series": ["Core levels after adsorption of CHx on β-Si₃N₄(0001) with 6.0 NH₂ and 6.0 NH per nm², changing the number of H", "Core levels after adsorption of CH2 on the metals, nitrides and oxides that meet in selective deposition, changing the surface"], "slab": "The slab was cut from the bulk crystal, with five atomic planes. Its lowest layers are held at the bulk's places, and their cut bonds are capped with H. Its top was annealed with the learned potential PET-MAD-S 1.6, and r²SCAN+rVV10 then chose among several forms. Here its cell has 45 Si, 69 N, 47 H and C in all, on 1.50 nm², which makes 0.67 of the added species per nm². The crystal's own narrow channels run straight through the slab, to its held back.", "definition": "A binding energy is the energy that takes one electron out of that atom's core shell, with the other electrons relaxed and the nuclei held, as in the main line of an X-ray photoelectron spectrum (XPS). It counts from the clean face's vacuum level, with the substrate's own lines held where they are on the clean face, as spectra are aligned in practice. A measured spectrum counts from the sample's Fermi level, and so lies several eV lower, so it's the distances between the lines here, the substrate's included, that compare with one. A shift is this line less the other, so that a positive one is a higher binding energy. Its initial-state part is the change in the depth of the shell's Kohn–Sham level without a hole, and its final-state part is the rest, which is negative where the hole is better screened. Satellites, multiplets and vibrations are left out.", "method": "Plane-wave PAW DFT in VASP 6.6.1, in r²SCAN, HSE06 and PBEsol, all on that one structure, with a cutoff of 450 eV, real-space projectors, Gaussian smearing of 0.05 eV, the Γ point, and the Coulomb kernel cut off across the vacuum. The PAW files are Si_GW, N_GW, H and C. Each energy is the difference of two self-consistent total energies, with and without the hole (ΔSCF). The hole is spherical and has no spin, and the rest of the core is frozen. The runs have no spin. The electron leaves the slab. Our own classical correction turns the thin slab, with a hole in every cell, into a thick solid with one hole. It treats the hole as a charge in a layered dielectric (after Komsa and Pasquarello, Phys. Rev. Lett. 110, 095505, 2013), whose permittivity is the slab's own answer to a field in r²SCAN. With a hole the bands' fillings are held, with few or no empty bands, so VASP's warnings of too few bands and of their order are expected. The energy is minimised until a step gains under 3 meV, or for at most 16 steps (twice, if those still gain over 30), in PBEsol from the ground state's orbitals, and then in each other functional from the last one's. That aims at the state which grows out of the ground state, though where the hole pulls an empty level down, electrons can drift into it. Charges are Bader's, from critic2, and count the hole's own. They're only a rough guide to a shift, since a hole makes its atom's basin swell, and the border between two atoms of one element moves easily. So a species' gain of Bader electrons overstates what the hole draws from the slab, most of all where its atom is bonded to the surface. A bond here is a distance within about 0.4 Å of the sum of two covalent radii.", "scale": "The calculation gives only differences, so each functional is made to match one measured line of each element, which no shift depends on: C 1s at 290.84 eV in CH4 gas (as given by Wang and Chong, 2025); N 1s at 405.52 eV in NH3 gas (as given by Jana and Herbert, 2023); Si 2p3/2 at 107.1 eV in SiH4 gas (our estimate from the 107.3 eV that Ozaki et al., 2016 give for Si 2p, which we take for the doublet's centre).", "known_errors": "Our lab check was on OH, water and small molecules on oxides, half of them on TiO₂. r²SCAN missed 14 measured shifts between two lines of one element in one sample by 0.30 eV on average, or 11% of their mean size (HSE06 by 0.31 eV and PBEsol by 0.29 eV), and by 1.1 at most, and had the right sign in 14 of the 14 of 0.2 eV or more. It missed 4 distances between lines of unlike elements by 0.34 eV on average, or 0.16% (HSE06 by 0.26 eV and PBEsol by 0.53 eV), and by 0.5 at most. That met our own marks. It had no case like this one, with such a species on this sort of substrate, so these values' errors may be larger. On the molecules by which we chose the PAW files, r²SCAN's shifts differed on average from those of all-electron PySCF, whose whole core relaxes, by 0.05 eV for C (1%; 10 molecules; 0.03 eV in the final-state part alone), 0.04 eV for N (1%; 8 molecules; 0.02 eV in the final-state part alone) and 0.18 eV for Si (7%; 6 molecules; 0.11 eV in the final-state part alone). In tests on a few insulators and semiconductors, a line moved by 0.03 eV on average and 0.16 at most with the holes twice as far apart, at the same coverage (21 holes, in PBEsol); by 0.03 eV on average and 0.10 at most with a thicker slab (9 holes, in PBEsol); by 0.01 eV on average and 0.08 at most with a finer k-mesh (15 holes, in PBEsol); by 0.03 eV on average and 0.13 at most with a cutoff of 600 eV and exact projectors (9 holes, in r²SCAN). Between our thin slabs of one compound, the distance of the substrate's own lines from each other varies by up to about 0.4 eV (0.7 in SrTiO₃). No shift of a surface species from a free molecule was checked against measurements, and such a one also has the error of the face's vacuum level. The lines are for this coverage, and include the field of the species in the other cells. In three PBEsol tests outside metals, a quarter of the coverage moved a line by 0.14 to 0.37 eV, or 14 to 27% of the species' change to the vacuum level. A line also depends on its structure: bonds 0.02 Å shorter moved one molecule's Hf 4f by 0.22 eV.", "substrate": {"about": "Its own lines are of a hole on one atom near the clean slab's middle, which is only 4 Å under its outermost atoms, moved by their initial-state shifts to the mean of that element's atoms there.", "binding_energy_eV": {"Si 2p3/2": {"r²SCAN": 104.67, "HSE06": 104.68, "PBEsol": 104.55}, "N 1s": {"r²SCAN": 400.42, "HSE06": 400.44, "PBEsol": 400.55}}, "standard_deviation_of_those_atoms'_levels_in_r²SCAN_eV": {"Si": 0.05, "N": 0.1}, "electronic_permittivity_in_the_slab's_middle_in_r²SCAN": 4.0, "change_of_the_vacuum_level_from_the_clean_face's_in_r²SCAN_eV": 0.56}, "lines": [{"line": "C 1s", "atom": "C1", "which_is": "C in CH2, bonded to 2 H, and to N of the surface", "atoms_like_it_with_itself": 1, "bond_lengths_ang": {"H": [1.1, 1.1], "surface N": [1.54]}, "height_over_the_clean_face's_outermost_heavy_atom_ang": 1.2, "binding_energy_eV": {"r²SCAN": 287.05, "HSE06": 287.08, "PBEsol": 287.21}, "shifts": [{"from": "free CH4's C bonded to 4 H", "eV": {"r²SCAN": -3.79, "HSE06": -3.76, "PBEsol": -3.63}, "initial-state_part_in_r²SCAN_eV": -1.47, "final-state_part_in_r²SCAN_eV": -2.32}], "in_r²SCAN": {"bader_charge_without_and_with_the_hole_e": [-0.03, -0.71], "species'_gain_of_bader_electrons_with_the_hole": 0.64, "correction_for_the_hole's_images_already_included_eV": 2.22}}, {"line": "N 1s", "atom": "N2", "which_is": "surface N bonded to 2 H and Si, and to C of the species", "atoms_like_it_with_itself": 1, "bond_lengths_ang": {"H": [1.02, 1.02], "Si": [1.82], "species C": [1.54]}, "hydrogen_bonds": ["donated to N, 2.11 Å from the H"], "height_over_the_clean_face's_outermost_heavy_atom_ang": 0.1, "binding_energy_eV": {"r²SCAN": 404.05, "HSE06": 404.09, "PBEsol": 404.06}, "shifts": [{"from": "the substrate's own line", "eV": {"r²SCAN": 3.63, "HSE06": 3.65, "PBEsol": 3.51}, "initial-state_part_in_r²SCAN_eV": 2.81, "final-state_part_in_r²SCAN_eV": 0.82}], "in_r²SCAN": {"bader_charge_without_and_with_the_hole_e": [-1.45, -1.37], "correction_for_the_hole's_images_already_included_eV": 2.08}}], "agreement_of_the_functionals": {"shifts_whose_sign_they_agree_on": 2, "shifts_whose_sign_they_disagree_on": 0, "their_mean_span": "0.15 eV, or 4% of the shifts' mean size"}, "clean_face's_top_atoms'_binding_energies_in_r²SCAN_eV": ["N bonded to 2 H and Si, 0.0 Å deep: 402.16", "N bonded to H and 2 Si, 1.5 Å deep: 400.95", "N bonded to 3 Si, 1.2 Å deep: 400.59", "N bonded to 3 Si, 2.9 Å deep: 400.64"], "structure": {"about": "In Å, with z along the outward normal. The atoms with lines are numbered, and the rest of the species and the slab's nearest atoms follow.", "cell_ang": [[13.158, 0.0, 0.0], [-6.579, 11.395, 0.0], [0.0, 0.0, 21.0]], "atoms": ["C1 0.00 0.00 0.00", "N2 0.21 1.04 -1.12", "H 0.64 0.34 0.82", "H -1.03 0.17 0.33", "H -0.14 1.98 -0.93", "H 1.21 1.18 -1.30", "Si -0.44 0.31 -2.65", "H -1.57 -1.80 -0.55", "H 0.15 -1.72 -1.85", "H 1.77 -1.66 -0.85", "N 0.29 -1.20 -2.71", "N -2.12 0.13 -2.46", "N 2.09 2.53 -2.66", "H 1.79 3.26 -2.01", "H -3.71 1.03 -0.33", "N 0.08 1.14 -4.07", "H -1.76 3.23 -1.84", "N -2.34 -2.21 -1.08", "N -2.16 2.85 -2.68", "Si 1.10 2.54 -4.06", "N 2.41 -2.39 -1.16"]}, "run_times": ["the ground state of a slab in VASP, in PBEsol and then r²SCAN and then HSE06, with its answer to a field (162 atoms): 1,287 s on 16 vCPUs (Intel Xeon).", "a core hole of a slab in VASP, in PBEsol and then r²SCAN and then HSE06, 2 runs (162 atoms): 836 to 1,049 s each on 16 vCPUs (AMD EPYC)."]}